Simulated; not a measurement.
{"material": "amorphous SiO₂/largely crystalline HfO₂ with an oxide layer of 75% C and 25% Ag", "family": "dipole layers between amorphous silica and largely crystalline hafnia", "design": {"dopant": "C", "codopant": "Ag", "share": 25}, "added_cations_1e14_per_cm2": {"Ag": 1.81, "C": 5.44}, "method": "Learned potentials made this structure. NEP89 quenched the two films, and PET-MAD relaxed them, and then, with every mass set to 25 u, melted the middle of the stack at 5000 K, held it at 3200 K for 4.5 ps, cooled it to 1400 K in 9 ps and then to 100 K, and relaxed it. r²SCAN at 500 eV (PAW, Γ point, dipole correction) then relaxed it for up to 12 steps, towards 0.12 eV/Å. Atoms tagged 0 stayed where the potentials put them, and those tagged 2 moved as one body. The undoped stacks' and crystalline oxides' values were calculated beforehand in the DFT code, with the same PAW files. A threshold shift is the vacuum step of a blank, which is the same stack with a layer of HfO₂, less this stack's. In trials with C alone, no chain of bonds joined the silica to the hafnia in 12 of 16 cells. The shift of such a cell is that of two separate faces with the oxide between them, and not of a bonded gate stack. About half of the carbon was free CO₂.", "check_against_measurements": "This method missed its check: for six elements, differences between mean shifts were 0.32 V off, where 0.25 was allowed and predicting no change gives 0.44. That supports a large change's direction, and not its size. The other quantities are unchecked. No measured shift was compared for Ag. No measured shift was compared for C.", "limits": "There is no silicon channel, gate metal or fixed charge, and the layer was put at the interface by hand. The potentials have no explicit long-range electrostatics. PET-MAD's energies favour large dipoles more than r²SCAN's do, so it probably exaggerates differences between layers. The slab's free faces can set its gap. The melt's height is fixed by an assumed volume for each oxide, which the added thickness mostly repeats.", "note": "This is one small glass. Its step scatters from glass to glass by 0.6 to 1.2 V, depending on the layer, so only the mean of many is a prediction. A state's shares are as the DFT code divides it among the atoms, and another division would give other shares.", "zero_of_the_shifts": "The blank only adds HfO₂ to HfO₂, which should shift nothing, yet its vacuum step lies 0.26 ± 0.05 V from that of the stack with no layer, for an unknown cause. So the zero of these shifts is unsure by about that much, and those from the blank were mostly more negative than the measured ones.", "threshold_shift_of_all_cells_V": {"mean": -0.97, "standard_error": 0.121, "cells": 117, "mean_from_the_stack_with_no_layer": -0.696}, "r2SCAN": {"vacuum_step_hafnia_less_silica_eV": -0.687, "slab_gap_eV": 3.367, "highest_filled_state_shares": {"O": 0.4, "Si": 0.0, "Hf": 0.05, "C": 0.0, "Ag": 0.54}, "lowest_empty_state_shares": {"O": 0.4, "Si": 0.01, "Hf": 0.52, "C": 0.07, "Ag": 0.01}, "threshold_shift_V": -0.415, "largest_force_left_eV_per_angstrom": 1.138, "dopants": {"Ag": {"effective_coordination_number": 2.53, "oxygen_bond_angstrom": 2.178, "share_of_its_oxygens_on_Si": 0.2, "share_of_its_oxygens_on_Hf": 0.6}, "C": {"effective_coordination_number": 2.29, "oxygen_bond_angstrom": 1.198, "share_of_its_oxygens_on_Si": 0.29, "share_of_its_oxygens_on_Hf": 0.07}}, "Si_O_Si_bridges": 45, "oxygens_on_one_Si": 6, "O_O_bonds": 0}, "structure_from_the_learned_potentials": {"cell_angstrom": [10.5, 10.5, 30.0], "elements": "O Si O Si O O Si Si O Si O Si O O O O Si O O O O Si Si O O O Si O O O O O Si O O O O Si O O O O Si O O Si Si Si O O O Si O O Si O O O O O O Si Si O O O O O Si Si Si Si O O O O O Hf O Hf O Hf O O O O Hf O O O Hf O O O Hf Hf O O O O O Hf O O O Hf O O O O O Hf Hf Hf Hf Hf Hf O O Hf O O O O Hf Hf O Hf O O Hf O Hf O O O O Hf Hf Hf O O O O O O O C C O Ag O O C Ag C O O O O C O C O O", "tags": "110001111000001110101000011001101010100010010100000011001001111111111100121211121111221212211211111221221222122112122122212212122222111122121211111111111111111111111", "positions_angstrom": [[0.069, 9.486, 13.0], [6.888, 2.05, 11.34], [5.775, 4.204, 5.668], [0.482, 7.724, 6.311], [7.397, 4.171, 7.677], [2.656, 3.666, 10.086], [5.603, 10.048, 11.347], [4.834, 8.48, 13.957], [7.027, 3.464, 12.162], [7.151, 4.893, 6.231], [1.87, 5.605, 8.546], [2.647, 4.184, 8.557], [4.549, 8.046, 6.569], [10.038, 4.964, 7.542], [6.887, 2.443, 9.757], [7.29, 5.165, 10.273], [6.519, 6.524, 9.876], [0.224, 9.252, 5.766], [7.722, 7.594, 9.693], [6.677, 8.81, 7.682], [5.629, 1.135, 11.728], [1.114, 0.074, 6.219], [10.056, 5.0, 5.911], [2.691, 8.866, 8.472], [0.391, 0.531, 7.587], [1.189, 4.985, 11.974], [2.576, 4.109, 11.669], [0.072, 7.45, 7.886], [1.223, 1.496, 5.438], [10.211, 6.016, 10.057], [3.597, 6.036, 18.126], [8.544, 4.627, 5.407], [2.869, 8.984, 10.088], [0.797, 4.043, 5.431], [2.742, 2.909, 12.654], [3.434, 2.932, 5.722], [6.786, 9.896, 10.217], [5.918, 7.465, 7.2], [4.088, 4.281, 7.821], [10.306, 6.548, 5.429], [3.865, 7.503, 13.111], [8.363, 1.619, 7.772], [0.286, 5.98, 8.567], [9.358, 3.394, 10.945], [2.669, 10.062, 6.272], [8.137, 4.408, 11.422], [9.507, 0.617, 8.395], [7.537, 9.067, 9.027], [5.611, 6.534, 8.492], [2.092, 7.518, 6.259], [8.942, 9.605, 8.499], [4.738, 3.371, 6.625], [8.241, 1.228, 11.761], [9.991, 1.149, 9.811], [7.131, 2.637, 8.162], [1.788, 3.089, 7.684], [9.01, 5.453, 12.31], [5.706, 2.26, 7.395], [6.842, 6.506, 6.263], [5.515, 6.984, 11.071], [4.247, 9.704, 10.543], [9.65, 1.812, 11.212], [4.011, 6.776, 11.66], [2.914, 7.473, 10.679], [3.768, 5.22, 11.825], [1.699, 9.845, 10.863], [5.697, 9.287, 12.808], [3.902, 9.642, 14.789], [1.171, 10.45, 12.268], [10.44, 5.916, 11.652], [1.808, 2.898, 6.047], [3.081, 8.616, 6.907], [0.263, 7.422, 12.259], [2.035, 9.099, 24.589], [0.68, 5.282, 18.69], [5.535, 9.097, 24.585], [5.441, 0.35, 20.966], [1.539, 9.231, 19.669], [8.832, 9.186, 17.119], [3.786, 2.7, 24.151], [2.481, 2.876, 16.843], [2.321, 1.058, 17.785], [5.604, 5.604, 20.966], [3.718, 4.04, 19.688], [3.788, 4.169, 22.761], [7.287, 4.168, 22.77], [3.76, 6.135, 20.309], [2.044, 6.656, 24.534], [9.557, 6.238, 15.269], [0.285, 4.172, 22.773], [7.285, 2.695, 24.156], [7.457, 1.737, 15.076], [5.871, 2.889, 20.538], [9.035, 6.655, 24.541], [5.691, 9.732, 19.297], [0.37, 6.328, 20.328], [2.444, 9.563, 18.02], [1.931, 0.236, 20.937], [1.972, 5.232, 21.023], [2.039, 3.848, 24.581], [7.289, 1.443, 22.57], [5.188, 7.227, 17.493], [3.794, 6.697, 22.575], [0.278, 1.446, 22.575], [10.273, 8.21, 19.621], [5.538, 5.286, 23.058], [0.283, 9.418, 22.776], [7.288, 6.696, 22.579], [7.678, 4.885, 15.264], [3.784, 9.417, 22.769], [9.033, 3.846, 24.589], [8.928, 9.661, 18.889], [2.319, 4.287, 18.251], [3.787, 7.948, 24.162], [0.21, 1.632, 20.468], [0.285, 7.951, 24.169], [9.035, 5.287, 23.065], [9.119, 0.289, 20.924], [5.537, 1.403, 24.521], [7.286, 7.948, 24.165], [3.784, 1.442, 22.57], [9.165, 2.823, 20.274], [7.288, 9.415, 22.771], [5.537, 6.653, 24.535], [4.105, 2.154, 20.485], [0.284, 2.699, 24.159], [1.768, 2.442, 19.321], [5.536, 0.031, 23.052], [0.287, 6.698, 22.584], [9.033, 9.099, 24.593], [2.034, 0.035, 23.058], [5.533, 3.845, 24.582], [7.486, 1.793, 20.515], [2.202, 7.531, 20.32], [7.296, 0.537, 18.938], [8.937, 5.802, 20.772], [2.034, 1.407, 24.526], [9.034, 0.035, 23.059], [7.164, 6.636, 20.237], [2.038, 5.288, 23.059], [7.513, 3.318, 17.978], [9.032, 1.404, 24.532], [5.408, 9.16, 17.447], [0.266, 0.37, 18.806], [8.75, 8.211, 12.957], [1.785, 5.476, 16.03], [7.384, 8.607, 19.861], [8.586, 3.182, 17.562], [2.841, 10.368, 14.586], [5.504, 7.667, 15.183], [2.585, 3.078, 14.697], [4.895, 7.811, 19.604], [0.405, 1.368, 12.15], [9.919, 8.348, 12.74], [7.468, 8.563, 15.704], [1.699, 6.595, 15.709], [9.655, 3.043, 17.141], [6.733, 6.351, 18.281], [1.653, 7.694, 15.379], [2.293, 0.476, 15.518], [6.422, 2.256, 15.013], [4.063, 1.038, 18.802], [8.615, 5.565, 15.254], [2.452, 10.458, 13.328], [5.381, 2.762, 14.962]]}, "structure_after_r2SCAN": {"cell_angstrom": [10.5, 10.5, 30.0], "elements": "O Si O Si O O Si Si O Si O Si O O O O Si O O O O Si Si O O O Si O O O O O Si O O O O Si O O O O Si O O Si Si Si O O O Si O O Si O O O O O O Si Si O O O O O Si Si Si Si O O O O O Hf O Hf O Hf O O O O Hf O O O Hf O O O Hf Hf O O O O O Hf O O O Hf O O O O O Hf Hf Hf Hf Hf Hf O O Hf O O O O Hf Hf O Hf O O Hf O Hf O O O O Hf Hf Hf O O O O O O O C C O Ag O O C Ag C O O O O C O C O O", "tags": "110001111000001110101000011001101010100010010100000011001001111111111100121211121111221212211211111221221222122112122122212212122222111122121211111111111111111111111", "positions_angstrom": [[0.167, 9.474, 12.984], [6.878, 2.112, 11.333], [5.775, 4.204, 5.668], [0.482, 7.724, 6.311], [7.397, 4.171, 7.677], [2.697, 3.689, 10.068], [5.602, 10.163, 11.2], [5.038, 8.638, 13.779], [7.029, 3.51, 12.166], [7.151, 4.893, 6.231], [1.87, 5.605, 8.546], [2.647, 4.184, 8.557], [4.549, 8.046, 6.569], [10.038, 4.964, 7.542], [6.909, 2.498, 9.753], [7.322, 5.18, 10.255], [6.514, 6.52, 9.879], [0.224, 9.252, 5.766], [7.691, 7.629, 9.746], [6.677, 8.81, 7.682], [5.576, 1.23, 11.636], [1.114, 0.074, 6.219], [10.056, 5.0, 5.911], [2.691, 8.866, 8.472], [0.391, 0.531, 7.587], [1.171, 4.913, 11.956], [2.587, 4.105, 11.642], [0.072, 7.45, 7.886], [1.223, 1.496, 5.438], [10.217, 6.022, 10.057], [4.597, 6.694, 17.614], [8.544, 4.627, 5.407], [2.864, 8.999, 10.072], [0.797, 4.043, 5.431], [2.818, 2.821, 12.497], [3.434, 2.932, 5.722], [6.777, 10.027, 10.084], [5.918, 7.465, 7.2], [4.088, 4.281, 7.821], [10.306, 6.548, 5.429], [3.959, 7.644, 13.082], [8.363, 1.619, 7.772], [0.286, 5.98, 8.567], [9.359, 3.397, 10.972], [2.669, 10.062, 6.272], [8.151, 4.434, 11.424], [9.507, 0.617, 8.395], [7.537, 9.067, 9.027], [5.611, 6.534, 8.492], [2.092, 7.518, 6.259], [8.942, 9.605, 8.499], [4.738, 3.371, 6.625], [8.206, 1.251, 11.772], [9.963, 1.156, 9.817], [7.131, 2.637, 8.162], [1.788, 3.089, 7.684], [9.024, 5.486, 12.296], [5.706, 2.26, 7.395], [6.842, 6.506, 6.263], [5.513, 6.94, 11.07], [4.236, 9.759, 10.461], [9.631, 1.809, 11.225], [4.019, 6.812, 11.685], [2.937, 7.501, 10.685], [3.709, 5.271, 11.898], [1.675, 9.859, 10.803], [5.87, 9.348, 12.576], [4.208, 9.895, 14.558], [1.224, 10.482, 12.224], [10.466, 5.896, 11.646], [1.808, 2.898, 6.047], [3.081, 8.616, 6.907], [0.348, 7.406, 12.23], [3.202, 9.805, 23.949], [1.756, 5.937, 18.073], [6.702, 9.803, 23.945], [6.694, 1.048, 20.323], [2.659, 9.877, 19.087], [9.969, 9.766, 16.466], [4.953, 3.405, 23.511], [3.751, 3.519, 16.407], [3.425, 1.706, 17.27], [6.75, 6.352, 20.338], [4.905, 4.706, 19.135], [4.955, 4.875, 22.12], [8.455, 4.874, 22.129], [4.89, 6.85, 19.733], [3.211, 7.362, 23.894], [9.687, 6.243, 15.144], [1.452, 4.878, 22.133], [8.452, 3.401, 23.516], [8.366, 1.753, 14.958], [7.11, 3.6, 19.851], [10.202, 7.361, 23.901], [6.741, 10.458, 18.563], [1.491, 7.0, 19.696], [3.719, 10.224, 17.533], [3.068, 0.885, 20.313], [3.111, 5.886, 20.358], [3.206, 4.553, 23.941], [8.457, 2.148, 21.93], [6.203, 7.836, 16.96], [4.961, 7.403, 21.935], [1.445, 2.152, 21.935], [11.395, 8.844, 18.952], [6.705, 5.992, 22.417], [1.45, 10.123, 22.135], [8.456, 7.401, 21.938], [7.547, 5.388, 14.916], [4.951, 10.123, 22.128], [10.201, 4.552, 23.949], [10.023, 10.28, 18.213], [3.433, 4.933, 17.782], [4.954, 8.654, 23.522], [1.333, 2.278, 19.848], [1.452, 8.656, 23.529], [10.203, 5.993, 22.425], [10.271, 0.933, 20.286], [6.704, 2.109, 23.881], [8.453, 8.653, 23.525], [4.952, 2.148, 21.929], [10.302, 3.446, 19.574], [8.455, 10.12, 22.131], [6.704, 7.359, 23.895], [5.347, 2.864, 19.867], [1.451, 3.405, 23.519], [2.918, 3.098, 18.794], [6.704, 0.737, 22.412], [1.455, 7.404, 21.943], [10.201, 9.804, 23.953], [3.201, 0.74, 22.418], [6.7, 4.551, 23.942], [8.633, 2.395, 19.856], [3.302, 8.213, 19.795], [8.429, 1.199, 18.237], [10.084, 6.468, 20.153], [3.201, 2.113, 23.886], [10.201, 0.74, 22.419], [8.327, 7.305, 19.593], [3.206, 5.994, 22.419], [8.982, 3.971, 17.07], [10.199, 2.11, 23.892], [6.706, 9.752, 16.727], [1.442, 1.009, 18.17], [8.892, 8.173, 13.083], [2.547, 5.936, 15.432], [8.475, 9.262, 19.185], [10.058, 3.684, 16.743], [3.149, 10.62, 14.361], [5.853, 7.905, 14.909], [3.442, 3.401, 14.36], [5.91, 8.582, 18.954], [0.395, 1.363, 12.144], [10.053, 8.324, 12.764], [8.379, 9.339, 15.082], [2.177, 7.04, 15.356], [11.123, 3.395, 16.381], [7.779, 6.952, 17.697], [1.848, 8.139, 15.266], [2.773, 0.929, 15.209], [7.237, 1.968, 15.04], [5.266, 1.697, 18.213], [8.616, 5.818, 15.034], [2.556, 10.452, 13.189], [6.092, 2.163, 15.105]]}, "run_times": ["melt and quench of 2 cells with the learned potential PET-MAD, 64 runs (165 atoms): 2,186 to 5,695 s each on 4 vCPUs (AMD EPYC, Intel Xeon).", "r²SCAN relaxation, 126 runs (165 atoms): 220 to 1,682 s each on 16 vCPUs (AMD EPYC, Intel Xeon).", "HSE06 single point, 4 runs (165 atoms): 579 to 944 s each on 16 vCPUs (AMD EPYC, Intel Xeon)."]}